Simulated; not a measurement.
{"material": "amorphous SiO₂/largely crystalline HfO₂ with an oxide layer of 50% La and 50% Sm", "family": "dipole layers between amorphous silica and largely crystalline hafnia", "design": {"dopant": "La", "codopant": "Sm", "share": 50}, "added_cations_1e14_per_cm2": {"La": 3.63, "Sm": 3.63}, "method": "Learned potentials made this structure. NEP89 quenched the two films, and PET-MAD relaxed them, and then, with every mass set to 25 u, melted the middle of the stack at 5000 K, held it at 3200 K for 4.5 ps, cooled it to 1400 K in 9 ps and then to 100 K, and relaxed it. r²SCAN in our DFT code at 500 eV (PAW, Γ point, dipole correction) then relaxed it for up to 12 steps, towards 0.12 eV/Å. Atoms tagged 0 stayed where the potentials put them, and those tagged 2 moved as one body. The undoped stacks' and crystalline oxides' values were calculated beforehand in our DFT code, with the same PAW files. A threshold shift is the vacuum step of a blank, which is the same stack with a layer of HfO₂, less this stack's. The learned potential is poor for open 4f shells, so it melted Y in place of Sm, and only the DFT relaxation tells the two apart. There Sm is trivalent, with its 4f electrons held in the core, so their levels are left out of the gap.", "check_against_measurements": "This method missed its check: for six elements, differences between mean shifts were 0.32 V off, where 0.25 was allowed and predicting no change gives 0.44. That supports a large change's direction, and not its size. The other quantities are unchecked. No measured shift was compared for Sm.", "limits": "There is no silicon channel, gate metal or fixed charge, and the layer was put at the interface by hand. The potentials have no explicit long-range electrostatics. PET-MAD's energies favour large dipoles more than r²SCAN's do, so it probably exaggerates differences between layers. The slab's free faces can set its gap. The melt's height is fixed by an assumed volume for each oxide, which the added thickness mostly repeats.", "note": "This is one small glass. Its step scatters from glass to glass by 0.6 to 1.2 V, depending on the layer, so only the mean of many is a prediction. A state's shares are as our DFT code divides it among the atoms, and another division would give other shares.", "caution": "Some of these results are doubtful; see the notes after them.", "zero_of_the_shifts": "The blank only adds HfO₂ to HfO₂, which should shift nothing, yet its vacuum step lies 0.26 ± 0.05 V from that of the stack with no layer, for an unknown cause. So the zero of these shifts is unsure by about that much, and those from the blank were mostly more negative than the measured ones.", "threshold_shift_of_all_cells_V": {"mean": -0.546, "standard_error": 0.072, "cells": 128, "mean_from_the_stack_with_no_layer": -0.282}, "r2SCAN": {"vacuum_step_hafnia_less_silica_eV": -1.141, "slab_gap_eV": 4.552, "highest_filled_state_shares": {"O": 0.95, "Si": 0.0, "Hf": 0.04, "La": 0.0, "Sm": 0.0}, "lowest_empty_state_shares": {"O": 0.39, "Si": 0.0, "Hf": 0.6, "La": 0.01, "Sm": 0.0}, "threshold_shift_V": -0.277, "largest_force_left_eV_per_angstrom": 0.115, "dopants": {"La": {"effective_coordination_number": 5.69, "oxygen_bond_angstrom": 2.458, "share_of_its_oxygens_on_Si": 0.59, "share_of_its_oxygens_on_Hf": 0.45}, "Sm": {"effective_coordination_number": 5.63, "oxygen_bond_angstrom": 2.349, "share_of_its_oxygens_on_Si": 0.5, "share_of_its_oxygens_on_Hf": 0.5}}, "Si_O_Si_bridges": 40, "oxygens_on_one_Si": 16, "O_O_bonds": 0}, "structure_from_the_learned_potentials": {"cell_angstrom": [10.5, 10.5, 30.0], "elements": "O O O O O O Si O O O O O Si Si O O Si O O Si O O Si Si O O O Si O Si Si O O O O O Si O O O Si O O Si Si Si O Si Si Si Si Si O O Si Si O O O O O Si O O Si O O O O O O O Hf O Hf Hf O Hf Hf Hf O Hf O O O O O O O Hf Hf O Hf Hf O O O O Hf O O O Hf O O O O Hf O O O O O Hf O O O Hf Hf Hf O Hf O O O Hf Hf O O O O O O O O O O Hf Hf O O O Hf O La O O Sm Sm La O La Sm O O O O Sm O O O O O La", "tags": "11011101000011110100001111110101011001101010001011111001111110011000000121112121222212212121211121221121211211122111211112222122112212222121112211111111111111111111", "positions_angstrom": [[8.967, 4.167, 11.322], [4.934, 0.272, 13.1], [5.738, 10.232, 6.554], [7.69, 5.917, 13.134], [3.537, 9.54, 18.777], [4.429, 2.432, 10.47], [6.43, 6.566, 7.783], [0.989, 7.701, 12.328], [1.25, 0.537, 7.668], [0.655, 1.933, 5.547], [3.642, 8.702, 6.993], [6.142, 5.999, 9.304], [4.666, 4.178, 15.369], [4.62, 5.975, 9.868], [10.067, 1.301, 9.308], [6.677, 1.524, 14.434], [0.728, 7.141, 8.184], [2.169, 1.795, 9.765], [9.621, 7.134, 5.637], [8.644, 1.46, 8.522], [10.139, 5.967, 7.941], [3.02, 0.403, 5.874], [3.746, 3.895, 10.86], [9.164, 10.467, 12.464], [5.303, 7.861, 17.099], [9.248, 1.506, 11.867], [9.271, 6.8, 11.202], [1.915, 7.972, 13.611], [0.461, 9.756, 5.442], [6.419, 0.038, 13.718], [0.999, 1.764, 8.704], [3.629, 4.729, 9.425], [2.16, 6.698, 7.531], [0.793, 7.572, 9.767], [6.993, 2.797, 12.151], [4.944, 6.432, 7.068], [1.363, 0.512, 6.051], [7.863, 2.362, 9.662], [7.534, 10.216, 12.594], [7.773, 0.113, 8.296], [3.644, 1.102, 9.86], [8.379, 9.39, 6.125], [10.174, 5.416, 13.301], [7.14, 9.61, 7.182], [4.124, 10.233, 6.932], [3.674, 7.267, 7.703], [5.529, 3.977, 13.944], [10.28, 2.947, 6.532], [10.441, 7.923, 11.118], [8.992, 5.551, 12.2], [4.05, 9.657, 12.294], [8.321, 2.676, 11.202], [2.571, 3.866, 11.916], [0.056, 8.493, 7.588], [9.87, 8.713, 6.135], [6.855, 3.032, 13.729], [9.78, 9.405, 11.344], [2.802, 9.327, 13.329], [1.728, 2.662, 16.978], [1.156, 8.105, 15.036], [9.822, 10.304, 13.92], [9.252, 5.818, 6.585], [8.962, 2.128, 7.07], [4.876, 8.306, 12.08], [1.077, 4.122, 17.016], [9.746, 4.379, 5.941], [3.961, 7.389, 9.298], [6.796, 8.162, 7.846], [7.65, 5.815, 6.99], [4.055, 0.388, 8.425], [0.745, 3.134, 7.847], [3.581, 10.4, 10.932], [5.219, 6.611, 23.028], [3.713, 4.44, 19.338], [5.212, 0.311, 19.098], [8.694, 5.527, 19.02], [5.219, 2.727, 24.501], [6.964, 8.126, 20.422], [3.469, 4.023, 24.131], [1.637, 0.146, 18.939], [1.719, 2.728, 24.504], [6.97, 9.274, 24.129], [10.469, 0.244, 22.743], [6.969, 2.773, 22.547], [6.345, 9.339, 14.787], [5.222, 7.979, 24.499], [5.219, 10.419, 24.553], [7.087, 1.568, 18.956], [3.467, 2.772, 22.546], [1.843, 5.537, 19.345], [3.469, 9.274, 24.129], [8.737, 9.322, 20.631], [6.967, 4.023, 24.131], [0.025, 2.836, 20.351], [5.231, 6.903, 20.79], [1.721, 1.515, 20.799], [3.469, 0.245, 22.739], [8.458, 0.173, 16.983], [8.717, 6.609, 23.029], [10.473, 8.024, 22.543], [3.453, 1.528, 18.8], [8.769, 1.557, 20.88], [10.47, 9.271, 24.13], [10.382, 9.389, 18.646], [3.47, 5.496, 22.742], [10.477, 6.634, 19.012], [5.218, 1.886, 20.781], [1.719, 6.609, 23.027], [10.427, 1.424, 18.894], [8.896, 4.056, 20.421], [2.056, 5.435, 17.262], [8.72, 7.978, 24.5], [8.719, 10.42, 24.558], [7.132, 2.897, 20.47], [1.63, 4.042, 20.718], [5.46, 0.296, 17.074], [10.47, 2.771, 22.549], [8.771, 0.172, 19.13], [10.434, 8.127, 20.39], [3.342, 2.828, 20.399], [6.964, 9.506, 18.816], [5.22, 1.36, 23.028], [3.47, 8.023, 22.544], [1.719, 5.169, 24.554], [5.219, 5.169, 24.556], [6.86, 9.02, 16.745], [1.719, 1.359, 23.031], [8.72, 2.729, 24.504], [7.219, 6.906, 18.793], [3.3, 6.984, 18.865], [8.716, 5.169, 24.557], [6.968, 5.495, 22.741], [1.67, 9.318, 20.479], [6.973, 8.024, 22.544], [1.719, 7.978, 24.498], [6.972, 0.247, 22.741], [1.72, 10.419, 24.556], [3.537, 8.268, 20.44], [10.468, 4.023, 24.133], [5.247, 9.469, 20.661], [8.498, 7.913, 16.08], [8.679, 6.81, 20.906], [8.721, 1.361, 23.032], [10.467, 5.496, 22.743], [7.479, 2.47, 16.766], [4.867, 5.71, 15.799], [3.203, 3.648, 14.953], [1.723, 4.736, 13.712], [8.934, 5.651, 15.253], [3.428, 1.464, 16.243], [6.658, 4.347, 19.26], [5.464, 6.633, 13.415], [10.132, 9.525, 15.924], [8.005, 3.634, 14.674], [5.246, 3.184, 16.51], [4.743, 5.301, 11.397], [2.887, 6.657, 13.804], [5.277, 5.819, 18.383], [1.789, 10.196, 16.902], [8.353, 4.778, 17.185], [1.755, 6.856, 20.931], [0.272, 4.146, 18.51], [0.309, 4.494, 15.638], [3.042, 7.937, 16.77]]}, "structure_after_r2SCAN": {"cell_angstrom": [10.5, 10.5, 30.0], "elements": "O O O O O O Si O O O O O Si Si O O Si O O Si O O Si Si O O O Si O Si Si O O O O O Si O O O Si O O Si Si Si O Si Si Si Si Si O O Si Si O O O O O Si O O Si O O O O O O O Hf O Hf Hf O Hf Hf Hf O Hf O O O O O O O Hf Hf O Hf Hf O O O O Hf O O O Hf O O O O Hf O O O O O Hf O O O Hf Hf Hf O Hf O O O Hf Hf O O O O O O O O O O Hf Hf O O O Hf O La O O Sm Sm La O La Sm O O O O Sm O O O O O La", "tags": "11011101000011110100001111110101011001101010001011111001111110011000000121112121222212212121211121221121211211122111211112222122112212222121112211111111111111111111", "positions_angstrom": [[9.026, 4.095, 11.227], [5.062, 0.069, 12.962], [5.738, 10.232, 6.554], [7.786, 5.744, 13.079], [3.795, 8.995, 18.674], [4.5, 2.368, 10.379], [6.43, 6.566, 7.783], [1.098, 7.58, 12.266], [1.25, 0.537, 7.668], [0.655, 1.933, 5.547], [3.642, 8.702, 6.993], [6.142, 5.999, 9.304], [4.733, 3.862, 15.253], [4.622, 5.966, 9.86], [10.069, 1.295, 9.296], [6.741, 1.267, 14.36], [0.728, 7.141, 8.184], [2.173, 1.761, 9.76], [9.621, 7.134, 5.637], [8.644, 1.46, 8.522], [10.139, 5.967, 7.941], [3.02, 0.403, 5.874], [3.82, 3.828, 10.756], [9.309, 10.399, 12.378], [5.583, 7.452, 16.831], [9.362, 1.455, 11.822], [9.344, 6.745, 11.189], [2.094, 7.738, 13.502], [0.461, 9.756, 5.442], [6.538, -0.191, 13.571], [0.999, 1.764, 8.704], [3.672, 4.71, 9.354], [2.16, 6.698, 7.531], [0.864, 7.529, 9.746], [7.068, 2.631, 12.088], [4.944, 6.432, 7.068], [1.363, 0.512, 6.051], [7.864, 2.345, 9.64], [7.686, 10.099, 12.466], [7.773, 0.113, 8.296], [3.643, 1.057, 9.858], [8.379, 9.39, 6.125], [10.285, 5.256, 13.205], [7.14, 9.61, 7.182], [4.124, 10.233, 6.932], [3.674, 7.267, 7.703], [5.652, 3.751, 13.88], [10.28, 2.947, 6.532], [10.527, 7.853, 11.095], [9.088, 5.45, 12.134], [4.132, 9.485, 12.174], [8.399, 2.6, 11.16], [2.623, 3.716, 11.769], [0.056, 8.493, 7.588], [9.87, 8.713, 6.135], [6.951, 2.787, 13.669], [9.93, 9.353, 11.262], [2.952, 9.125, 13.288], [1.742, 2.063, 16.719], [1.348, 7.705, 14.934], [9.986, 10.203, 13.815], [9.252, 5.818, 6.585], [8.962, 2.128, 7.07], [4.947, 8.138, 11.898], [1.198, 3.56, 16.869], [9.746, 4.379, 5.941], [3.961, 7.389, 9.298], [6.796, 8.162, 7.846], [7.65, 5.815, 6.99], [4.055, 0.388, 8.425], [0.745, 3.134, 7.847], [3.565, 10.329, 10.909], [5.465, 5.996, 22.883], [3.945, 3.885, 19.254], [5.437, -0.222, 18.986], [8.905, 4.97, 18.974], [5.464, 2.112, 24.356], [7.181, 7.568, 20.274], [3.714, 3.408, 23.986], [1.89, -0.41, 18.834], [1.965, 2.113, 24.359], [7.216, 8.659, 23.984], [10.715, -0.371, 22.598], [7.214, 2.158, 22.402], [6.484, 9.044, 14.566], [5.467, 7.364, 24.354], [5.464, 9.805, 24.408], [7.33, 1.052, 18.831], [3.713, 2.158, 22.402], [2.084, 4.947, 19.19], [3.715, 8.659, 23.984], [8.966, 8.735, 20.468], [7.212, 3.408, 23.986], [0.258, 2.254, 20.217], [5.458, 6.333, 20.665], [1.967, 0.922, 20.66], [3.715, -0.37, 22.594], [8.624, -0.192, 16.871], [8.963, 5.995, 22.884], [10.718, 7.409, 22.398], [3.657, 1.011, 18.647], [9.009, 0.953, 20.743], [10.715, 8.656, 23.985], [10.621, 8.86, 18.493], [3.716, 4.881, 22.597], [10.7, 6.076, 18.865], [5.448, 1.282, 20.635], [1.964, 5.994, 22.882], [10.672, 0.863, 18.758], [9.135, 3.461, 20.332], [2.28, 4.783, 17.124], [8.965, 7.364, 24.355], [8.964, 9.805, 24.413], [7.376, 2.326, 20.356], [1.854, 3.453, 20.566], [5.68, -0.069, 16.945], [10.716, 2.156, 22.404], [8.99, -0.364, 19.004], [10.673, 7.563, 20.233], [3.575, 2.263, 20.274], [7.174, 8.99, 18.656], [5.466, 0.745, 22.884], [3.716, 7.408, 22.4], [1.964, 4.554, 24.409], [5.464, 4.554, 24.411], [7.056, 8.718, 16.541], [1.964, 0.745, 22.886], [8.966, 2.114, 24.359], [7.451, 6.367, 18.677], [3.522, 6.424, 18.685], [8.961, 4.554, 24.412], [7.213, 4.881, 22.596], [1.908, 8.722, 20.333], [7.218, 7.409, 22.399], [1.964, 7.363, 24.353], [7.217, -0.367, 22.596], [1.966, 9.804, 24.412], [3.792, 7.664, 20.298], [10.714, 3.408, 23.988], [5.498, 8.901, 20.53], [8.684, 7.642, 15.918], [8.917, 6.219, 20.772], [8.967, 0.746, 22.887], [10.712, 4.881, 22.598], [7.627, 2.074, 16.672], [4.754, 5.425, 15.609], [3.353, 3.163, 14.829], [1.845, 4.475, 13.662], [9.058, 5.387, 15.216], [3.617, 1.041, 16.116], [6.9, 3.801, 19.216], [5.592, 6.512, 13.348], [10.406, 9.278, 15.821], [8.133, 3.325, 14.589], [5.399, 3.035, 16.492], [4.784, 5.203, 11.345], [3.094, 6.452, 13.605], [5.524, 5.194, 18.103], [2.109, 9.721, 16.782], [8.451, 4.316, 17.121], [2.009, 6.256, 20.777], [0.446, 3.577, 18.386], [0.396, 4.056, 15.555], [3.297, 7.453, 16.624]]}, "notes_on_the_results": {"known_limit": "Where our DFT code holds a lanthanide's 4f shell in the core, it uses pslibrary's PAW files with an added f projector. That projector was set by agreement with VASP, so a repeat in VASP isn't wholly independent. "}, "run_times": ["melt and quench of 2 cells with the learned potential PET-MAD, 64 runs (164 atoms): 2,513 to 6,662 s each on 4 vCPUs (AMD EPYC, Intel Xeon).", "r²SCAN relaxation in our DFT code, 128 runs (164 atoms): 166 to 1,082 s each on 16 vCPUs (AMD EPYC, Intel Xeon).", "HSE06 single point in our DFT code, 4 runs (164 atoms): 564 to 1,004 s each on 16 vCPUs (AMD EPYC, Intel Xeon)."]}